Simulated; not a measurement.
{"formula": "Rb2SnBr6", "space_group": "Fm-3m", "property": "relaxed structure and ground state", "method": {"name": "r²SCAN", "program": "dft", "spin_orbit_shift_from": {"band gap": "r²SCAN+SOC", "formation energy": "r²SCAN+SOC"}, "in_general": "The crystal is relaxed with density functional theory in a plane-wave PAW code, using r²SCAN, a meta-GGA functional, with spin. DFT starts from a learned potential's guess (PET-MAD or PET-OMat) where that lies near the starting structure, and from the starting structure too where the guess goes far. A few collinear magnetic orders are tried wherever a moment survives, and the relaxation keeps the starting symmetry unless such an order lowers it. All this is at 0 K, for perfectly ordered crystals, without zero-point energy, spin–orbit coupling, a Hubbard U or long-range dispersion forces."}, "structure": {"cell": {"a": 10.762}, "sites": [["Rb", "8c", 0.25, 0.25, 0.25], ["Sn", "4a", 0, 0, 0], ["Br", "24e", 0.2436, 0, 0]], "relaxed_in": "r²SCAN", "starting_structure": "a calculated one from the Materials Project", "before_relaxation": {"space_group": "Fm-3m", "cell": {"a": 10.782}, "sites": [["Rb", "8c", 0.25, 0.25, 0.25], ["Sn", "4a", 0, 0, 0], ["Br", "24e", 0.2432, 0, 0]]}}, "values": {"volume_Å3_per_atom": 34.62, "density_g_per_cm3": 4.1, "formation_energy_eV_per_atom": -1.396, "cohesive_energy_eV_per_atom": 2.81, "band_gap_eV": 1.69, "least_direct_gap_eV": 1.69, "formation_energy_with_spin_orbit_eV_per_atom": -1.392, "band_gap_with_spin_orbit_eV": 1.6, "magnetic_order": "none"}, "notes_on_the_results": {"notes": ["Relaxed Rb₂SnBr₆: space group Fm-3m, 9 atoms in the primitive cell, 34.62 Å³ per atom, 4.10 g/cm³", "Neighbours: Rb has 12 Br at 3.81 Å [RbBr₁₂ cuboctahedron]. Sn has 6 Br at 2.62 Å [SnBr₆ octahedron]. Br has 1 Sn at 2.62 Å and 4 Rb at 3.81 Å.", "Formation energy: −1.396 eV per atom, from bcc Rb (space group Im-3m), grey Sn (space group Fd-3m) and solid Br₂ (space group Cmce).", "Magnetism: no moments survive from a start with parallel spins.", "Band gap (r²SCAN): 1.69 eV, direct, at Γ.", "Band gap in r²SCAN, with spin–orbit coupling: 1.60 eV, against 1.69 eV without it. With it the gap is direct, or nearly so.", "In r²SCAN the coupling raises the formation energy by 0.004 eV per atom, to −1.392."]}, "run_times": {"this_calculation": ["r²SCAN single point, 3 runs (9 atoms): from 3 s (3×3×3 k-mesh) to 16 s (3×3×3 k-mesh, spin-polarised) on 4 vCPUs, summing to 33 s.", "r²SCAN relaxation (9 atoms, 3×3×3 k-mesh, 5 steps): 4 s on 4 vCPUs (Intel Xeon 6975P-C).", "r²SCAN single point with band energies, 2 runs (9 atoms, 3×3×3 k-mesh): 4 s (bands at 20 k-points) and 4 s (bands at 2 k-points) on 4 vCPUs (Intel Xeon 6975P-C).", "r²SCAN+SOC single point with band energies (9 atoms, 3×3×3 k-mesh, bands at 6 k-points): 15 s on 4 vCPUs (Intel Xeon Platinum 8488C).", "Together these used 4.0 vCPU-minutes."]}}